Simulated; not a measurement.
{"formula": "LaInAs", "space_group": "P4/nmm", "property": "relaxed structure and formation energy", "method": {"name": "r²SCAN+rVV10", "program": "dft"}, "notes": ["A learned potential took the relaxation's first steps, and DFT finished it. No distortion of lower symmetry was looked for, except any that an order of spins or orbitals brings, so the crystal may be unstable against one.", "The hull is built from a list of measured and predicted phases of these elements, in the same method. Most of those were relaxed by a learned potential and then loosely by DFT, which in a few left the potential's cell as it was.", "The states at the Fermi level are averaged over about 0.1 eV.", "The formation energy is relative to double hcp La, fcc In and grey As.", "Our list of phases has no other structure of this formula, so none was compared."], "structure": {"origin_choice": 2, "cell": {"a": 4.341, "c": 8.977}, "sites": [["La", "2c", 0.25, 0.25, 0.1749], ["In", "2c", 0.25, 0.25, 0.5428], ["As", "2c", 0.25, 0.25, 0.8399]], "relaxed_in": "r²SCAN+rVV10", "before_relaxation": {"source": "a calculated one from the Alexandria database", "space_group": "P4/nmm", "origin_choice": 2, "cell": {"a": 4.368, "c": 9.042}, "sites": [["La", "2c", 0.25, 0.25, 0.173], ["In", "2c", 0.25, 0.25, 0.5429], ["As", "2c", 0.25, 0.25, 0.8414]]}}, "values": {"formation_energy_eV_per_atom": -1.169, "energy_above_hull_meV_per_atom": 54, "cohesive_energy_eV_per_atom": 4.48, "band_gap_eV": 0.0, "states_at_fermi_level_per_eV_per_atom": 0.3, "unenhanced_sommerfeld_coefficient_mJ_per_K2_per_mol_of_atoms": 0.71, "density_g_per_cm3": 6.45, "volume_Å3_per_atom": 28.19, "magnetic_order": "none", "dimensions_of_bonding": 3, "is_polar": false, "nearest_neighbours_Å": {"In–As": 2.67, "La–As": 3.01}, "neighbours": {"La": "5 As (1 at 3.01 and 4 at 3.07 Å) and 1 In at 3.30 Å", "In": "1 As at 2.67 Å, 4 In at 3.16 Å and 1 La at 3.30 Å", "As": "1 In at 2.67 Å and 5 La (1 at 3.01 and 4 at 3.07 Å) [AsInLa₅ octahedron]"}, "lowest_mixture_of_other_formulas": [{"formula": "LaAs", "space_group": "Fm-3m", "share_of_atoms": 0.667, "formation_energy_eV_per_atom": -1.834, "structure_is_from": "the Materials Project"}, {"formula": "In", "share_of_atoms": 0.333}], "energy_above_that_mixture_meV_per_atom": 54}, "notes_on_the_results": {"notes": ["Through its 5 As, La shares edges with 8 La, and corners with 4 La (La–As–La 175°). That count leaves out In.", "No lower state came from starting with parallel spins."], "on_the_method": {"known_error": "On compounds with a large volume per atom in our tests, it missed measured formation enthalpies by 0.06 eV per atom and volumes by 1.7% on average. Its competing phases and elements may have used any of our builds. Put on one zero, their energies agreed within 0.13 meV per atom in nine of ten, but about one magnetic run in fifty ended in another state."}}, "run_times": {"relaxation_and_ground_state": ["The learned potential PET-MAD, first guess at the structure, which DFT may not use (6 atoms): 11 s on 4 vCPUs (Intel Xeon).", "r²SCAN+rVV10 single point, 5 runs (6 atoms): from 5 s (192 k-points, light settings) to 9 s (512 k-points) on 4 vCPUs (AMD EPYC), summing to 35 s.", "r²SCAN+rVV10 relaxation (6 atoms, 216 k-points, 5 steps): 15 s on 4 vCPUs (AMD EPYC).", "r²SCAN+rVV10 relaxation (6 atoms, 512 k-points, 5 steps): 12 s on 16 vCPUs (AMD EPYC).", "r²SCAN+rVV10 single point with band energies (6 atoms, 294 k-points, bands at 144 k-points): 7 s on 16 vCPUs (AMD EPYC).", "Together these used 9.1 vCPU-minutes."]}}